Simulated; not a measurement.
{"formula": "HfZn2", "space_group": "Fd-3m", "property": "sound and Debye temperature", "units": {"Debye temperature": "K", "longitudinal speed of sound": "km/s", "transverse speed of sound": "km/s"}, "notes": ["The starting structure is a measured one from the Crystallography Open Database, with 6 atoms in the primitive cell.", "Each ground state has the lowest of a few collinear magnetic orders, which needn't be the real crystal's.", "A method without structure_from relaxed the crystal itself. Its time sums all of its runs on this crystal, with any search of magnetic orders. A method with structure_from starts from that ground state, whose runs its time leaves out, and so does one with relaxed_again_from, which then relaxes the crystal by its own method. Runs on elements and free atoms, which many crystals share, are mostly left out too. Machines differ, so like runs' times can differ severalfold. K-points are counted before symmetry."], "notes_on_several_methods": [{"methods": ["B3LYP, from the polycrystal's moduli", "PBE0, from the polycrystal's moduli", "r²SCAN0, from the polycrystal's moduli", "r²SCANh, from the polycrystal's moduli"], "note": "With unscreened exchange a metal's shear constants may be further off."}], "calculated": {"the local density approximation": [{"method": "LDA, from the elastic constants", "program": "our DFT code", "structure_from": "LDA", "calculation": "Christoffel's equation for sound", "magnetic_order_of_its_ground_state": "ferromagnetic, undecided", "values": {"longitudinal speed of sound": 4.49, "transverse speed of sound": 2.46, "Debye temperature": 330}, "vCPU_hours": 0.79, "longest_run": "Our DFT code, LDA relaxation in a fixed cell for the elastic constants (6 atoms, 14×14×14 k-mesh, spin-polarised, 3 steps): 2.0 min on 16 vCPUs (Intel Xeon)"}], "GGAs": [{"method": "AM05, from the elastic constants", "program": "VASP 6.6.1", "structure_from": "AM05", "calculation": "Christoffel's equation for sound", "magnetic_order_of_its_ground_state": "ferromagnetic", "values": {"longitudinal speed of sound": 4.46, "transverse speed of sound": 2.5, "Debye temperature": 330}}, {"method": "BLYP, from the elastic constants", "program": "our DFT code", "structure_from": "BLYP", "calculation": "Christoffel's equation for sound", "magnetic_order_of_its_ground_state": "ferromagnetic", "values": {"longitudinal speed of sound": 3.96, "transverse speed of sound": 2.1, "Debye temperature": 270}, "vCPU_hours": 0.43, "longest_run": "Our DFT code, BLYP relaxation in a fixed cell for the elastic constants (6 atoms, 13×13×13 k-mesh, spin-polarised, 3 steps): 49 s on 16 vCPUs (AMD EPYC)"}, {"method": "PBE, from the elastic constants", "program": "our DFT code", "structure_from": "PBE", "calculation": "Christoffel's equation for sound", "magnetic_order_of_its_ground_state": "ferromagnetic", "values": {"longitudinal speed of sound": 4.29, "transverse speed of sound": 2.4, "Debye temperature": 312}, "vCPU_hours": 0.73, "longest_run": "Our DFT code, PBE relaxation in a fixed cell for the elastic constants (6 atoms, 13×13×13 k-mesh, spin-polarised, 3 steps): 1.9 min on 16 vCPUs (Intel Xeon)"}, {"method": "PBEsol, from the elastic constants", "program": "our DFT code", "structure_from": "PBEsol", "calculation": "Christoffel's equation for sound", "magnetic_order_of_its_ground_state": "ferromagnetic", "values": {"longitudinal speed of sound": 4.43, "transverse speed of sound": 2.46, "Debye temperature": 325}, "vCPU_hours": 0.39, "longest_run": "Our DFT code, PBEsol relaxation in a fixed cell for the elastic constants (6 atoms, 13×13×13 k-mesh, spin-polarised, 3 steps): 49 s on 16 vCPUs (AMD EPYC)"}, {"method": "revPBE, from the elastic constants", "program": "our DFT code", "structure_from": "revPBE", "calculation": "Christoffel's equation for sound", "magnetic_order_of_its_ground_state": "ferromagnetic", "values": {"longitudinal speed of sound": 4.24, "transverse speed of sound": 2.41, "Debye temperature": 310}, "vCPU_hours": 0.39, "longest_run": "Our DFT code, revPBE relaxation in a fixed cell for the elastic constants (6 atoms, 13×13×13 k-mesh, spin-polarised, 3 steps): 44 s on 16 vCPUs (AMD EPYC)"}, {"method": "RPBE, from the elastic constants", "program": "our DFT code", "structure_from": "RPBE", "calculation": "Christoffel's equation for sound", "magnetic_order_of_its_ground_state": "ferromagnetic", "values": {"longitudinal speed of sound": 4.23, "transverse speed of sound": 2.41, "Debye temperature": 310}, "vCPU_hours": 0.42, "longest_run": "Our DFT code, RPBE relaxation in a fixed cell for the elastic constants (6 atoms, 13×13×13 k-mesh, spin-polarised, 3 steps): 48 s on 16 vCPUs (AMD EPYC)"}], "GGAs with dispersion forces": [{"method": "BEEF-vdW, from the elastic constants", "program": "VASP 6.6.1", "structure_from": "BEEF-vdW", "calculation": "Christoffel's equation for sound", "magnetic_order_of_its_ground_state": "ferromagnetic", "values": {"longitudinal speed of sound": 4.25, "transverse speed of sound": 2.38, "Debye temperature": 309}}, {"method": "optB86b-vdW, from the elastic constants", "program": "VASP 6.6.1", "structure_from": "optB86b-vdW", "calculation": "Christoffel's equation for sound", "magnetic_order_of_its_ground_state": "ferromagnetic", "values": {"longitudinal speed of sound": 4.35, "transverse speed of sound": 2.4, "Debye temperature": 315}}, {"method": "optB88-vdW, from the elastic constants", "program": "VASP 6.6.1", "structure_from": "optB88-vdW", "calculation": "Christoffel's equation for sound", "magnetic_order_of_its_ground_state": "ferromagnetic", "values": {"longitudinal speed of sound": 4.25, "transverse speed of sound": 2.31, "Debye temperature": 302}}, {"method": "PBE+D3, from the elastic constants", "program": "our DFT code", "structure_from": "PBE+D3", "calculation": "Christoffel's equation for sound", "magnetic_order_of_its_ground_state": "ferromagnetic", "values": {"longitudinal speed of sound": 4.44, "transverse speed of sound": 2.5, "Debye temperature": 329}, "vCPU_hours": 0.63, "longest_run": "Our DFT code, PBE+D3 relaxation in a fixed cell for the elastic constants (6 atoms, 13×13×13 k-mesh, spin-polarised, 3 steps): 74 s on 16 vCPUs (Intel Xeon)"}, {"method": "rev-vdW-DF2, from the elastic constants", "program": "VASP 6.6.1", "structure_from": "rev-vdW-DF2", "calculation": "Christoffel's equation for sound", "magnetic_order_of_its_ground_state": "ferromagnetic", "values": {"longitudinal speed of sound": 4.32, "transverse speed of sound": 2.38, "Debye temperature": 312}}, {"method": "revPBE+D3, from the elastic constants", "program": "our DFT code", "structure_from": "revPBE+D3", "calculation": "Christoffel's equation for sound", "magnetic_order_of_its_ground_state": "ferromagnetic", "values": {"longitudinal speed of sound": 4.51, "transverse speed of sound": 2.59, "Debye temperature": 342}, "vCPU_hours": 0.4, "longest_run": "Our DFT code, revPBE+D3 relaxation in a fixed cell for the elastic constants (6 atoms, 13×13×13 k-mesh, spin-polarised, 3 steps): 48 s on 16 vCPUs (AMD EPYC)"}, {"method": "rVV10, from the elastic constants", "program": "VASP 6.6.1", "structure_from": "rVV10", "calculation": "Christoffel's equation for sound", "magnetic_order_of_its_ground_state": "ferromagnetic", "values": {"longitudinal speed of sound": 4.29, "transverse speed of sound": 2.37, "Debye temperature": 307}}, {"method": "vdW-DF-cx, from the elastic constants", "program": "VASP 6.6.1", "structure_from": "vdW-DF-cx", "calculation": "Christoffel's equation for sound", "magnetic_order_of_its_ground_state": "ferromagnetic", "values": {"longitudinal speed of sound": 4.41, "transverse speed of sound": 2.44, "Debye temperature": 322}}, {"method": "vdW-DF2, from the elastic constants", "program": "VASP 6.6.1", "structure_from": "vdW-DF2", "calculation": "Christoffel's equation for sound", "magnetic_order_of_its_ground_state": "ferromagnetic", "values": {"longitudinal speed of sound": 3.92, "transverse speed of sound": 2.11, "Debye temperature": 270}}, {"method": "vdW-DF3-opt2, from the elastic constants", "program": "VASP 6.6.1", "structure_from": "vdW-DF3-opt2", "calculation": "Christoffel's equation for sound", "magnetic_order_of_its_ground_state": "ferromagnetic", "values": {"longitudinal speed of sound": 4.34, "transverse speed of sound": 2.38, "Debye temperature": 314}}], "meta-GGAs": [{"method": "LAK, from the elastic constants", "program": "VASP 6.6.1", "structure_from": "LAK", "calculation": "Christoffel's equation for sound", "magnetic_order_of_its_ground_state": "ferromagnetic", "values": {"longitudinal speed of sound": 4.63, "transverse speed of sound": 2.74, "Debye temperature": 352}}, {"method": "MS2, from the elastic constants", "program": "VASP 6.6.1", "structure_from": "MS2", "calculation": "Christoffel's equation for sound", "magnetic_order_of_its_ground_state": "ferromagnetic", "notes": ["In our tests on magnetic metals, MS2's runs in VASP on one structure settled in states up to 0.17 eV per atom apart."], "values": {"longitudinal speed of sound": 4.48, "transverse speed of sound": 2.49, "Debye temperature": 330}}, {"method": "revTPSS, from the elastic constants", "program": "VASP 6.6.1", "structure_from": "revTPSS", "calculation": "Christoffel's equation for sound", "magnetic_order_of_its_ground_state": "ferromagnetic", "values": {"longitudinal speed of sound": 4.53, "transverse speed of sound": 2.55, "Debye temperature": 337}}, {"method": "r²SCAN+D3, from the elastic constants", "program": "our DFT code", "structure_from": "r²SCAN+D3", "calculation": "Christoffel's equation for sound", "magnetic_order_of_its_ground_state": "ferromagnetic", "values": {"longitudinal speed of sound": 4.67, "transverse speed of sound": 2.74, "Debye temperature": 360}, "vCPU_hours": 0.83, "longest_run": "Our DFT code, r²SCAN+D3 relaxation in a fixed cell for the elastic constants (6 atoms, 13×13×13 k-mesh, spin-polarised, 3 steps): 94 s on 16 vCPUs (AMD EPYC)"}, {"method": "r²SCAN+D4, from the elastic constants", "program": "our DFT code", "structure_from": "r²SCAN+D4", "calculation": "Christoffel's equation for sound", "magnetic_order_of_its_ground_state": "ferromagnetic", "values": {"longitudinal speed of sound": 4.63, "transverse speed of sound": 2.71, "Debye temperature": 355}, "vCPU_hours": 0.64, "longest_run": "Our DFT code, r²SCAN+D4 relaxation in a fixed cell for the elastic constants (6 atoms, 13×13×13 k-mesh, spin-polarised, 3 steps): 67 s on 16 vCPUs (AMD EPYC)"}, {"method": "r²SCAN+rVV10, from the elastic constants", "program": "our DFT code", "structure_from": "r²SCAN+rVV10", "calculation": "Christoffel's equation for sound", "magnetic_order_of_its_ground_state": "ferromagnetic", "values": {"longitudinal speed of sound": 4.65, "transverse speed of sound": 2.72, "Debye temperature": 357}, "vCPU_hours": 0.98, "longest_run": "Our DFT code, r²SCAN+rVV10 relaxation in a fixed cell for the elastic constants (6 atoms, 13×13×13 k-mesh, spin-polarised, 3 steps): 2.0 min on 16 vCPUs (Intel Xeon)"}, {"method": "r²SCAN, from the elastic constants", "program": "our DFT code", "structure_from": "r²SCAN", "calculation": "Christoffel's equation for sound", "magnetic_order_of_its_ground_state": "ferromagnetic", "values": {"longitudinal speed of sound": 4.6, "transverse speed of sound": 2.69, "Debye temperature": 352}, "vCPU_hours": 0.89, "longest_run": "Our DFT code, r²SCAN relaxation in a fixed cell for the elastic constants (6 atoms, 13×13×13 k-mesh, spin-polarised, 3 steps): 1.8 min on 16 vCPUs (AMD EPYC)"}, {"method": "r²SCAN, from the elastic constants", "program": "VASP 6.6.1", "structure_from": "r²SCAN", "calculation": "Christoffel's equation for sound", "magnetic_order_of_its_ground_state": "ferromagnetic", "values": {"longitudinal speed of sound": 4.62, "transverse speed of sound": 2.69, "Debye temperature": 352}}], "hybrid functionals": [{"method": "B3LYP, from the polycrystal's moduli", "program": "our DFT code", "structure_from": "B3LYP", "calculation": "small strains in a hybrid", "magnetic_order_of_its_ground_state": "ferromagnetic, undecided", "values": {"Debye temperature": 319}, "vCPU_hours": 6.7, "longest_run": "Our DFT code, B3LYP relaxation in a fixed cell for the elastic constants (6 atoms, 5×5×5 k-mesh, spin-polarised, 3 steps): 6.5 min on 16 vCPUs (AMD EPYC)", "notes_on_the_results": {"notes": ["Our DFT code strained the relaxed crystal in B3LYP. Its largest moment is 0.58 μB. Its stresses are corrected for a coarse k-mesh by runs of r²SCAN.", "With 216 k-points on the coarse mesh in place of 125, the bulk and shear moduli are 104 and 59.5 GPa, and single strains' stiffnesses move by up to 11%."]}}, {"method": "HSE06+D3, from the polycrystal's moduli", "program": "our DFT code", "structure_from": "HSE06+D3", "calculation": "small strains in HSE06", "magnetic_order_of_its_ground_state": "ferromagnetic", "values": {"Debye temperature": 374}, "vCPU_hours": 3.1, "longest_run": "Our DFT code, HSE06+D3 single point for the elastic constants (6 atoms, 6×6×6 k-mesh, spin-polarised): 1.9 min on 16 vCPUs (AMD EPYC)", "notes_on_the_results": {"notes": ["Our DFT code strained the relaxed crystal in HSE06+D3. Its largest moment is 0.62 μB. Its stresses are corrected for a coarse k-mesh by runs of r²SCAN+rVV10.", "With 216 k-points on the coarse mesh in place of 125, the bulk and shear moduli are 126 and 88.5 GPa, and single strains' stiffnesses move by up to 2%."]}}, {"method": "HSE06, from the polycrystal's moduli", "program": "our DFT code", "structure_from": "HSE06", "calculation": "small strains in HSE06", "magnetic_order_of_its_ground_state": "ferromagnetic", "values": {"Debye temperature": 348}, "vCPU_hours": 3.8, "longest_run": "Our DFT code, HSE06 single point for the elastic constants (6 atoms, 6×6×6 k-mesh, spin-polarised): 3.4 min on 16 vCPUs (AMD EPYC)", "notes_on_the_results": {"notes": ["Our DFT code strained the relaxed crystal in HSE06. Its largest moment is 0.68 μB. Its stresses are corrected for a coarse k-mesh by runs of r²SCAN.", "With 216 k-points on the coarse mesh in place of 125, the bulk and shear moduli are 111 and 75.5 GPa, and single strains' stiffnesses move by up to 2%."]}}, {"method": "HSEsol, from the polycrystal's moduli", "program": "our DFT code", "structure_from": "HSEsol", "calculation": "small strains in a hybrid", "magnetic_order_of_its_ground_state": "ferromagnetic", "values": {"Debye temperature": 358}, "vCPU_hours": 4.9, "longest_run": "Our DFT code, HSEsol relaxation in a fixed cell for the elastic constants (6 atoms, 5×5×5 k-mesh, spin-polarised, 3 steps): 4.0 min on 16 vCPUs (AMD EPYC)", "notes_on_the_results": {"notes": ["Our DFT code strained the relaxed crystal in HSEsol. Its largest moment is 0.59 μB. Its stresses are corrected for a coarse k-mesh by runs of r²SCAN.", "With 216 k-points on the coarse mesh in place of 125, the bulk and shear moduli are 121 and 79.7 GPa, and single strains' stiffnesses move by up to 2%."]}}, {"method": "PBE0, from the polycrystal's moduli", "program": "our DFT code", "structure_from": "PBE0", "calculation": "small strains in a hybrid", "magnetic_order_of_its_ground_state": "ferromagnetic, undecided", "notes": ["Our DFT code strained the relaxed crystal in PBE0. Its largest moment is 0.57 μB. Its stresses are corrected for a coarse k-mesh by runs of r²SCAN."], "values": {"Debye temperature": 359}, "vCPU_hours": 4.5, "longest_run": "Our DFT code, PBE0 single point for the elastic constants (6 atoms, 6×6×6 k-mesh, spin-polarised): 6.1 min on 16 vCPUs (AMD EPYC)", "notes_on_the_results": {"notes": ["With 216 k-points on the coarse mesh in place of 125, the bulk and shear moduli are 115 and 81.5 GPa, and single strains' stiffnesses move by up to 4%."]}}, {"method": "r²SCAN0, from the polycrystal's moduli", "program": "our DFT code", "structure_from": "r²SCAN0", "calculation": "small strains in a hybrid", "magnetic_order_of_its_ground_state": "ferromagnetic", "values": {"Debye temperature": 383}, "vCPU_hours": 4.2, "longest_run": "Our DFT code, r²SCAN0 relaxation in a fixed cell for the elastic constants (6 atoms, 5×5×5 k-mesh, spin-polarised, 3 steps): 2.8 min on 16 vCPUs (AMD EPYC)", "notes_on_the_results": {"notes": ["Our DFT code strained the relaxed crystal in r²SCAN0. Its largest moment is 0.71 μB. Its stresses are corrected for a coarse k-mesh by runs of r²SCAN.", "With 216 k-points on the coarse mesh in place of 125, the bulk and shear moduli are 121 and 87.8 GPa, and single strains' stiffnesses move by up to 6%."]}}, {"method": "r²SCANh, from the polycrystal's moduli", "program": "our DFT code", "structure_from": "r²SCANh", "calculation": "small strains in a hybrid", "magnetic_order_of_its_ground_state": "ferromagnetic, undecided", "values": {"Debye temperature": 363}, "vCPU_hours": 5.6, "longest_run": "Our DFT code, r²SCANh relaxation in a fixed cell for the elastic constants (6 atoms, 5×5×5 k-mesh, spin-polarised, 3 steps): 7.4 min on 16 vCPUs (AMD EPYC)", "notes_on_the_results": {"notes": ["Our DFT code strained the relaxed crystal in r²SCANh. Its largest moment is 0.69 μB. Its stresses are corrected for a coarse k-mesh by runs of r²SCAN.", "With 216 k-points on the coarse mesh in place of 125, the bulk and shear moduli are 121 and 81.9 GPa, and single strains' stiffnesses move by up to 1%."]}}]}, "without_a_value": [{"methods": ["Christoffel's equation for sound, on SCAN in VASP", "Christoffel's equation for sound, on OFR2 in VASP"], "why": "Our set-up doesn't run it: It has no ground state to start from. The electrons settled in another state when the bands were calculated."}]}